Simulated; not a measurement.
{"formula": "NbRhGe", "space_group": "P-6m2", "property": "band gap", "method": {"name": "HSE06, without phonons or spin–orbit coupling", "program": "dft", "known_error": "In our tests HSE06 closed several narrow gaps, of up to 0.3 eV, and an optical one of 0.75 eV. A zero can also be false where the real crystal has a lower symmetry."}, "caution": "The crystal's structure or ground state is in some doubt; see the notes after the results.", "values": {"band_gap_eV": 0.0}, "structure": {"cell": {"a": 4.291, "c": 2.873}, "sites": [["Nb", "1a", 0, 0, 0], ["Rh", "1d", "1/3", "2/3", 0.5], ["Ge", "1f", "2/3", "1/3", 0.5]], "relaxed_in": "r²SCAN", "starting_structure": "a calculated one from the Alexandria database"}, "ground_state": {"method": "r²SCAN", "program": "dft", "energy_above_hull_meV_per_atom": 77, "band_gap_eV": 0.0, "magnetic_order": "none"}, "notes_on_the_results": {"notes": ["The remaining notes are on the crystal's structure and ground state.", "The crystal lies 77 meV per atom above another structure of this formula, one from the Materials Project in space group Pnma."]}, "run_times": {"this_property": ["HSE06 single point with band energies (3 atoms, 490 k-points, bands at 6 k-points): 36 s on 16 vCPUs (Intel Xeon)."]}}